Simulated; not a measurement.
{"what": "The passage of one Li atom through monolayer 1H-WS₂ with two neighbouring empty S columns.", "series": ["Metals through monolayer 1H-WS₂ with two neighbouring empty S columns (the metal changes)", "Li through openings in monolayer 1H-WS₂ (the opening changes)"], "method": "Plane-wave PAW DFT in our DFT code, with a smooth cutoff about 330 eV, Gaussian smearing of 0.01 eV, a dipole correction and a search for lower electronic states at each minimum and top. Structures, and every value that names no other method, are from r²SCAN+rVV10 on Γ alone, at its own lattice constant. The values of HSE06+rVV10, rev-vdW-DF2, RPBE are single points at those structures, and not their own minima or saddles. HSE06's rVV10 has our DFT code's own fitted damping. RPBE has no dispersion. VASP 6.6.1 repeated r²SCAN+rVV10's single points with its own PAW datasets, at 600 eV. Each value under energies includes the change that r²SCAN+rVV10 gave on a Γ-centred 3×3 k-mesh. The periodic cell is neutral, with one guest, and the sheet free-standing, with no substrate, metal film or field. Energies are static, with no zero-point or thermal terms, and with collinear spin and no spin–orbit coupling.", "search": "The learned potential PET-MAD-S 1.6 proposed the structures: it dropped the atom on up to ten spots of each face (or of one, where they're alike) and put it at 16 random places in the sheet, all within 3.0 Å of the defect's middle, and relaxed 14 ways through, of which 2 had their minima relaxed in DFT. The minima and tops given here were then relaxed in r²SCAN+rVV10, with every atom free and the cell fixed, the tops by a climbing elastic band. The atom was also dropped into the widest channel in r²SCAN+rVV10 itself. The path is the lowest over all those hops, which may be joined through copies by symmetry. Hops that looked far lower than the highest weren't climbed. No path was tried on which the atom stays behind in place of one of the sheet's, so a lower route may exist. The landings and the path were chosen on the coarser k-mesh. In choosing the deepest minimum, two more within 0.15 eV of the lowest were also compared on the finer one.", "lab_check": "The barriers are unchecked, as we found no measured one for a metal's passage through a known opening. Against related measurements, mostly on supported sheets or bulk crystals, r²SCAN+rVV10 missed two of our marks. Taking a top under the free atom's energy plus 0.3 eV as passable, it gave 4 of 5 reported outcomes (3 of them inferred with DFT's help), but not the only one that was blocked, Au at bilayer silica. For K on graphene it gave a binding 46% (0.46 eV) stronger, and a height just over 7% lower, than those on graphite, against marks of 25% and 7%. It met our marks on 6 bond lengths in graphene's holes (1.2% off on average; 4 are EXAFS fits of N-doped carbon powders) and on adatoms' sites and magnetism (5 of 6 right, but not Co's site).", "known_errors": "The search can miss a lower path or minimum. A second one, with other random starts and twice the effort, moved 5 of 58 random cases' barriers by over 0.1 eV: one down by 0.4 eV (53%), and four up by 8 to 14%. Another learned potential led DFT to a barrier over 0.1 eV lower in 2 of 27 (by 4 to 5%), and to such a deeper minimum in 1 of 28 (by 7% of its binding). Cells about twice as large moved 10 barriers by 0.05 eV on average (1.5% of their mean, but 45% of the smallest), and their binding energies by up to 7%, though the cases that depend most on the k-mesh weren't among them. In 4 cases VASP, on the same structures, differed by up to 0.02 eV in the barrier (at most 8%) and up to 0.13 eV in the binding energy (29% of that one).", "definitions": "A minimum counts if the guest has pulled none of the sheet's atoms from its place and lies within 3.8 Å of the defect's axis, or else only where no other was found. A landing is the lowest such one that an atom dropped from that side relaxed into, which can lie within the sheet, or at which the proposed paths stopped at over 2.1 Å from the middle on that side, if the way from there has the same top. A barrier is the path's top over that landing, so it leaves out the energy to get away again afterwards. The binding energy is the free atom's and the empty sheet's, less that of the deepest minimum that counts, which needn't lie on the path. A height is over the sheet's middle plane, as that lies about the atom. The solid metal is bcc Li.", "doubts": ["Some of these results are doubtful; see the notes after them."], "empty_sheet": {"cell": "W27S50", "unstrained_lattice_constant_A": 3.17, "faces_are_alike": true, "widest_straight_channel_radius_to_the_nuclei_A": 1.65, "cell_moment_muB": {"r²SCAN+rVV10": 0.0, "HSE06+rVV10": 0.0, "rev-vdW-DF2": 0.0, "RPBE": 0.0, "r²SCAN+rVV10 in VASP": 0.0}, "highest_filled_and_lowest_empty_level_from_the_upper_vacuum_eV": {"r²SCAN+rVV10": [-5.85, -5.03], "HSE06+rVV10": [-6.12, -4.89]}, "about": "This is the lowest form that was found from starts near the plain cut. One whose atoms have hopped to other sites could be lower.", "largest_move_as_the_opening_relaxed_A": 0.28}, "free_atom_moment_muB": {"r²SCAN+rVV10": 1.0, "HSE06+rVV10": 1.0, "rev-vdW-DF2": 1.0, "RPBE": 1.0, "r²SCAN+rVV10 in VASP": 1.0}, "energies": {"barrier_from_above_eV": {"r²SCAN+rVV10": 3.11, "HSE06+rVV10": 3.12, "rev-vdW-DF2": 3.25, "RPBE": 3.28}, "binding_energy_eV": {"r²SCAN+rVV10": 2.77, "HSE06+rVV10": 2.89, "rev-vdW-DF2": 2.59, "RPBE": 2.33, "r²SCAN+rVV10 in VASP": 2.77}, "top_over_the_free_atom_eV": {"r²SCAN+rVV10": 0.34, "HSE06+rVV10": 0.23, "rev-vdW-DF2": 0.67, "RPBE": 0.94}, "deepest_minimum_over_the_solid_metal_eV": {"r²SCAN+rVV10": -1.15}, "top_over_the_solid_metal_eV": {"r²SCAN+rVV10": 1.96}, "deepest_minimum_over_an_adatom_on_the_perfect_sheet_eV": {"r²SCAN+rVV10": -1.32, "HSE06+rVV10": -1.46, "rev-vdW-DF2": -1.3, "RPBE": -1.39}, "top_over_an_adatom_on_the_perfect_sheet_eV": {"r²SCAN+rVV10": 1.79, "HSE06+rVV10": 1.65, "rev-vdW-DF2": 1.96, "RPBE": 1.89}}, "agreement": {"barrier_from_above": "The 4 functionals span 0.17 eV (5% of r²SCAN+rVV10's value), and agree on the sign.", "binding_energy": "The 4 functionals span 0.56 eV (20% of r²SCAN+rVV10's value), and agree on the sign.", "top_over_the_free_atom": "The 4 functionals span 0.71 eV (209% of r²SCAN+rVV10's value), and agree on the sign."}, "rates": {"about": "log₁₀ of the passages a second of an atom at the upper landing, by Arrhenius's law with an assumed, and not calculated, attempt frequency of 10¹³ per second. It leaves out getting away on the far side, and the atom's leaving by easier ways.", "at_100_C": {"r²SCAN+rVV10": -29.0, "HSE06+rVV10": -29.1, "rev-vdW-DF2": -30.9, "RPBE": -31.3, "spread_in_decades": 2.3}, "at_400_C": {"r²SCAN+rVV10": -10.3, "HSE06+rVV10": -10.4, "rev-vdW-DF2": -11.3, "RPBE": -11.6, "spread_in_decades": 1.3}}, "landing_from_above": {"height_A": 2.46, "nearest_neighbours_A": {"S": [2.45], "W": [2.76]}, "guest_hirshfeld_moment_muB": 0.01, "guest_bader_charge_e": 0.91, "largest_move_of_a_sheet_atom_A": 0.12, "cell_moment_muB": {"r²SCAN+rVV10": 1.0, "HSE06+rVV10": 1.0, "rev-vdW-DF2": 1.0, "RPBE": 1.0, "r²SCAN+rVV10 in VASP": 1.0}, "highest_filled_and_lowest_empty_level_from_the_upper_vacuum_eV": {"r²SCAN+rVV10": [-5.04, -4.57], "HSE06+rVV10": [-5.34, -4.41]}}, "top_of_the_path": {"height_A": 0.0, "nearest_neighbours_A": {"W": [2.29, 2.33, 2.61], "S": [2.47, 2.48]}, "guest_hirshfeld_moment_muB": 0.06, "guest_bader_charge_e": 0.82, "sheet_bonds_opened": ["S–W from 2.51 to 4.45 Å", "S–W from 2.51 to 4.45 Å"], "sheet_bonds_made": ["S–W from 3.65 to 2.41 Å", "S–W from 3.65 to 2.41 Å"], "largest_move_of_a_sheet_atom_A": 1.58, "cell_moment_muB": {"r²SCAN+rVV10": 1.0, "HSE06+rVV10": 1.0, "rev-vdW-DF2": 1.0, "RPBE": 1.0}, "highest_filled_and_lowest_empty_level_from_the_upper_vacuum_eV": {"r²SCAN+rVV10": [-5.61, -5.23], "HSE06+rVV10": [-5.91, -5.15]}, "energy_of_bending_the_sheet_alone_eV": 1.75}, "path": {"about": "From above to below, in r²SCAN+rVV10, without the finer mesh. Energies count from the landing from above, and the images' include the smearing's entropy.", "steps": [{"minimum_eV": 0.0, "height_A": 2.46, "nearest_neighbours_A": {"S": [2.45], "W": [2.76]}}, {"hop": "not climbed, as it looked far lower than the highest"}, {"minimum_eV": 0.6, "height_A": 2.32, "nearest_neighbours_A": {"S": [2.48], "W": [2.91, 3.03, 3.05]}}, {"hop": "not climbed, as it looked far lower than the highest"}, {"minimum_eV": 0.86, "height_A": 2.26, "nearest_neighbours_A": {"S": [2.43, 2.47, 2.56], "W": [2.9, 3.11]}}, {"hop": "climbed", "top_eV": 3.08, "images_height_A": [2.26, 1.65, 0.84, 0.0, -0.58, -1.27, -1.82, -2.26], "images_eV": [0.86, 1.17, 2.22, 3.08, 2.57, 1.59, 1.03, 0.86], "images_cell_moment_muB": [1.0, 1.0, 1.0, 1.0, 1.0, 1.0, 1.0, 1.0]}, {"minimum_eV": 0.86, "height_A": -2.26, "nearest_neighbours_A": {"S": [2.43, 2.47, 2.56], "W": [2.9, 3.11]}}, {"hop": "not climbed, as it looked far lower than the highest"}, {"minimum_eV": 0.69, "height_A": -2.6, "nearest_neighbours_A": {"S": [2.58, 2.59], "W": [2.89, 2.89]}}, {"hop": "not climbed, as it looked far lower than the highest"}, {"minimum_eV": 0.0, "height_A": -2.46, "nearest_neighbours_A": {"S": [2.45], "W": [2.76]}}], "crosses_this_far_from_the_axis_A": 2.8, "higher_paths_tops_eV": [3.79]}, "structures": {"about": "Cartesian positions in Å, from r²SCAN+rVV10, of the guest and of 24 of the sheet's atoms about its way.", "cell": [[14.265, 8.236, 0.0], [-14.265, 8.236, 0.0], [0.0, 0.0, 17.0]], "empty": ["W 3.91 -3.17 0.00", "W 2.15 -0.56 0.00", "S 3.81 -1.35 1.55", "S 3.81 -1.35 -1.55", "W 5.47 -0.45 0.00", "W -0.69 -0.40 0.00", "W -2.21 2.18 0.00", "S -2.34 4.01 1.55", "S -2.34 4.01 -1.55", "W 0.59 2.14 0.00", "S 2.17 1.25 1.56", "S 2.17 1.25 -1.56", "W -0.79 4.97 0.00", "S 0.74 3.97 1.55", "S 0.74 3.97 -1.55", "W 3.87 2.24 0.00", "S 5.49 1.37 1.55", "S 5.49 1.37 -1.55", "W 2.35 4.97 0.00", "S 3.93 4.07 1.55", "S 3.93 4.07 -1.55", "W 0.79 -3.00 0.00", "S -2.14 -1.23 1.59", "S -2.14 -1.23 -1.59"], "landing_from_above": ["Li 0.22 0.13 2.45", "W 3.91 -3.16 0.01", "W 2.17 -0.53 0.01", "S 3.83 -1.34 1.56", "S 3.82 -1.34 -1.54", "W 5.49 -0.45 0.01", "W -0.74 -0.43 -0.08", "W -2.18 2.15 -0.01", "S -2.33 3.99 1.55", "S -2.32 4.00 -1.55", "W 0.63 2.14 0.01", "S 2.21 1.28 1.59", "S 2.20 1.27 -1.54", "W -0.78 4.97 0.01", "S 0.75 3.99 1.56", "S 0.75 3.98 -1.54", "W 3.89 2.25 0.02", "S 5.51 1.37 1.56", "S 5.50 1.37 -1.55", "W 2.35 4.98 0.01", "S 3.94 4.09 1.56", "S 3.94 4.07 -1.55", "W 0.77 -2.96 -0.01", "S -2.17 -1.26 1.56", "S -2.23 -1.29 -1.64"], "top_of_the_path": ["Li 2.22 1.75 0.00", "W 3.94 -3.17 0.00", "W 2.07 -0.85 0.00", "S 3.80 -1.30 1.57", "S 3.80 -1.30 -1.57", "W 5.47 -0.35 0.00", "W -0.49 -0.77 0.00", "W -2.38 2.51 0.00", "S -2.39 4.22 1.61", "S -2.39 4.22 -1.61", "W -0.02 2.22 0.00", "S 0.77 0.53 1.59", "S 0.77 0.53 -1.59", "W -0.80 5.05 0.00", "S 0.72 3.91 1.54", "S 0.72 3.91 -1.54", "W 4.43 2.50 0.00", "S 5.69 1.40 1.64", "S 5.69 1.40 -1.64", "W 2.44 4.89 0.00", "S 4.06 4.19 1.62", "S 4.06 4.19 -1.62", "W 0.85 -3.20 0.00", "S -2.18 -1.31 1.58", "S -2.18 -1.31 -1.58"]}, "notes_on_the_results": {"doubts": ["The top is a crossing of two electronic states, and not a smooth saddle. Other functionals would put that crossing elsewhere, so their single points there are probably too low."]}, "run_times": ["relaxation with r²SCAN+rVV10 in our DFT code (3 atoms): 5 s on 8 vCPUs (AMD EPYC).", "starting structures, relaxed by the learned potential PET-MAD-S 1.6 (77 atoms): 58 s on 4 vCPUs (AMD EPYC).", "r²SCAN+rVV10 relaxations in our DFT code, with searches for lower electronic states, 29 runs (77 to 78 atoms): 67 to 411 s each on 16 vCPUs (AMD EPYC, AMD EPYC 9755, Intel Xeon, Intel Xeon 6975P-C, Intel Xeon Platinum 8488C).", "a search for resting places and paths, by the learned potential PET-MAD-S 1.6 (78 atoms): 1,599 s on 8 vCPUs (Intel Xeon).", "r²SCAN+rVV10 climbing elastic band in our DFT code, with a search for lower electronic states at its top, 2 runs (78 atoms): 846 to 1,663 s each on 16 vCPUs (AMD EPYC 9755, Intel Xeon).", "single points in our DFT code, with searches for lower electronic states, by r²SCAN+rVV10, rev-vdW-DF2, RPBE, 6 runs (1 to 78 atoms): 42 to 1,067 s each on 16 vCPUs (AMD EPYC, AMD EPYC 9755, Intel Xeon, Intel Xeon Platinum 8488C).", "HSE06+rVV10 single point in our DFT code, started from r²SCAN+rVV10's, with searches for lower electronic states, 2 runs (78 atoms): 24 to 43 s each on one H100.", "single points in our DFT code, with searches for lower electronic states, by r²SCAN+rVV10 (77 atoms): 180 s on 16 vCPUs (Intel Xeon 6975P-C).", "HSE06+rVV10 single point in our DFT code, started from r²SCAN+rVV10's, with searches for lower electronic states, 2 runs (1 to 77 atoms): 14 to 27 s each on one H200.", "r²SCAN+rVV10 relaxation of the solid metal in our DFT code (1 atoms): 13 s on 8 vCPUs (AMD EPYC)."]}